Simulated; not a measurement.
{"formula": "ZrRu", "space_group": "Pm-3m", "property": "Raman spectrum", "method": {"name": "harmonic modes at Γ, from force constants by perturbation theory in r²SCAN", "program": "The DFT code, with our own scripts for the modes and their symmetries", "known_error": "In our tests on 8 metals, half of 23 measured Raman lines were met within 2.1%, but three were 13 to 15% off."}, "notes": ["The k-points can move a metal's low modes far: in our tests a denser mesh raised one by half in one metal, and made a large imaginary one real in another."], "values": {"lines_allowed_by_symmetry": 0, "strongest_line_cm-1": null, "strongest_line_percent_of_area": null, "strongest_line_efficiency_1e-9_per_cm_per_sr": 0, "total_efficiency_1e-9_per_cm_per_sr": 0, "lines": [], "optical_modes_by_where_symmetry_allows_them": {"infrared": "T1u"}}, "structure": {"cell": {"a": 3.259}, "sites": [["Zr", "1a", 0, 0, 0], ["Ru", "1b", 0.5, 0.5, 0.5]], "relaxed_in": "r²SCAN", "starting_structure": "a measured one from the Crystallography Open Database"}, "ground_state": {"method": "r²SCAN", "program": "dft", "energy_above_hull_meV_per_atom": 0, "magnetic_order": "none"}, "notes_on_the_results": {"notes": ["There is no first-order Raman line. Weaker scattering by pairs of phonons isn't calculated.", "A separate calculation of its harmonic spectrum, by frozen waves, found no imaginary mode at its own wavevectors."]}, "run_times": {"this_property": ["r²SCAN DFPT Γ-point phonons with their ground state (2 atoms, 5,488 k-points): 26 s on 16 vCPUs (AMD EPYC)."]}}